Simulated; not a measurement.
{"property": "segregation of a dopant, solute or vacancy to a planar fault", "host": "Cu", "host_structure": "fcc", "fault": "extrinsic stacking fault on (1 1 1)", "guest": "In on a site of Cu", "series": ["Guests on sites of Cu at the extrinsic stacking fault on (1 1 1) in fcc Cu"], "definition": "A segregation energy is that of the cell with the guest at a site, less that with it at the reference, 12.4 Å from the fault's middle. A negative one means that the fault binds the guest.", "method": "r²SCAN, with plane waves and PAW, in a fixed periodic cell of 156 sites, in which the faults lie 27 Å apart and the guest 8.8 Å from its images. The learned potential PET-MAD, which knows no charge, relaxed 15 starts, with the guest or its neighbours pushed off each site. r²SCAN relaxed every atom, from each ideal site, keeping each start's symmetry. The plane waves faded out smoothly about a cutoff of 450 eV, with Gaussian smearing of 0.2 eV, and energies are taken to zero width. It was relaxed on 4×4×1 k-points, and its energy is on 7×7×2. The DFT code's search for lower electronic states ran on each final structure, on the coarser mesh, and included magnetic ones. PBEsol and RPBE repeated the main sites as single points on r²SCAN's structures, at 360 and 360 eV. The structures were scaled by 0.997 for PBEsol and 1.027 for RPBE, which brings the pure host to that functional's own volume. There is no spin–orbit coupling, and no vibration or temperature. Neighbours are listed out to 3.08 Å, or to 1.22 times the nearest one's distance if that is more.", "known_errors": "No segregation energy has been checked directly. The changes that they imply in an intrinsic fault's energy missed their check against four measured alloys of Cu and Ag, with 5 to 10% of solute: all fell, as measured, but the median error was 75% (8 mJ/m²), and the three of Cu fell too far. Wider or longer cells, or denser k-meshes, moved the energies of ten substitutional solutes in nonmagnetic elemental metals by 0.005 eV (5%) on average, and at most by 0.02. Larger cells weren't tried in compounds. A search with three times the starts and no symmetry changed one of 13 cases drawn at random, none of them an interstitial, by over 0.01 eV. That was Ni in TiN, by 0.06, which can leave its site in several directions. A metal's expansion is an estimate, corrected by the finer mesh's stress and a guessed stiffness, and can differ by 0.05 Å from its relaxed structure's.", "segregation_energy_on_the_site_nearest_the_fault's_middle_eV": {"r2SCAN": -0.055, "PBEsol": -0.061, "RPBE": -0.039}, "agreement": "The methods agree on the sign. They span 0.022, or 43% of their mean size.", "sites": [{"height_ang": 0.0, "segregation_energy_eV": {"r2SCAN": -0.055, "PBEsol": -0.061, "RPBE": -0.039}, "r2SCAN": {"without_the_guest": {"stacking": "cubic", "neighbours_ang": "12 Cu at 2.529", "bader_charge_e": 0.0}, "neighbours_ang": "6 Cu at 2.603, 6 Cu at 2.623", "move_off_the_site_ang": 0.0, "bader_charge_e": 0.42, "segregation_on_the_coarser_mesh_eV": -0.017}}, {"height_ang": -2.07, "segregation_energy_eV": {"r2SCAN": -0.052, "PBEsol": -0.055, "RPBE": -0.04}, "r2SCAN": {"without_the_guest": {"stacking": "hexagonal", "neighbours_ang": "12 Cu at 2.530", "bader_charge_e": 0.0}, "neighbours_ang": "6 Cu at 2.603, 6 Cu at 2.625", "move_off_the_site_ang": 0.0, "bader_charge_e": 0.42, "segregation_on_the_coarser_mesh_eV": -0.028}}, {"height_ang": -4.14, "segregation_energy_eV": {"r2SCAN": -0.027}, "r2SCAN": {"without_the_guest": {"stacking": "cubic", "neighbours_ang": "9 Cu at 2.528, 3 Cu at 2.532", "bader_charge_e": 0.0}, "neighbours_ang": "6 Cu at 2.603, 6 Cu at 2.624", "move_off_the_site_ang": 0.0, "bader_charge_e": 0.42, "segregation_on_the_coarser_mesh_eV": -0.019}}, {"height_ang": -10.33, "segregation_energy_eV": {"r2SCAN": 0.0}, "r2SCAN": {"without_the_guest": {"stacking": "cubic", "neighbours_ang": "12 Cu at 2.528", "bader_charge_e": 0.0}, "neighbours_ang": "6 Cu at 2.603, 6 Cu at 2.624", "move_off_the_site_ang": 0.0, "bader_charge_e": 0.42, "segregation_on_the_coarser_mesh_eV": 0.0}}, {"height_ang": -12.39, "role": "the reference", "stands_at_eV": 0.0, "r2SCAN": {"without_the_guest": {"stacking": "cubic", "neighbours_ang": "12 Cu at 2.528", "bader_charge_e": 0.0}, "neighbours_ang": "6 Cu at 2.603, 6 Cu at 2.624", "move_off_the_site_ang": 0.0, "bader_charge_e": 0.42}}], "change_in_the_fault's_energy_for_each_percent_of_those_sites_mJ_per_m2": {"about": "It's an estimate for dilute guests spread at random, with no segregation. One part sums the energies on the 5 atomic planes of Cu nearest the fault, and is uncertain by about 0.7, from the reference alone. The other is from the fault's own stress, as each per cent changes the lattice by +0.287%, taken as alike along all axes.", "r2SCAN": -5.3, "its_parts": {"from_the_sites": -6.2, "from_the_lattice": 0.9}}, "relaxation_volume_at_the_reference_from_the_cell's_pressure_r2SCAN_ang3": 9.8, "clean_fault_r2SCAN": {"energy_mJ_per_m2": 52.7, "expansion_along_the_normal_ang": 0.01, "volume_for_each_site_ang3": 11.43}, "perfect_crystal_r2SCAN": {"space_group": "Fm-3m (225)", "unstrained_cell_to_which_the_indices_refer": {"a_ang": 3.576, "b_ang": 3.576, "c_ang": 3.576, "alpha": 90.0, "beta": 90.0, "gamma": 90.0}, "bulk_modulus_at_fixed_shape_and_sites_GPa": 162}, "structures_r2SCAN": {"about": "The atoms are those nearest the guest, in Å from it, with z along the fault's normal.", "cell_ang": [[7.585, -4.379, 0.0], [0.0, 8.759, 0.0], [0.0, 0.0, 26.848]], "at_a_height_of_0.0_ang": ["In 0.000 0.000 0.000", "Cu 1.302 2.255 0.000", "Cu 2.603 0.000 0.000", "Cu -1.302 -2.255 0.000", "Cu 1.302 -2.255 0.000", "Cu -2.603 0.000 0.000", "Cu -1.302 2.255 0.000", "Cu -1.306 -0.754 -2.146", "Cu 0.000 1.508 -2.146", "Cu -1.306 0.754 2.146", "Cu 1.306 -0.754 -2.146", "Cu 0.000 -1.508 2.146", "Cu 1.306 0.754 2.146", "Cu -2.522 -1.456 2.083", "Cu 2.522 1.456 -2.083", "Cu 2.522 -1.456 2.083", "Cu 0.000 -2.913 -2.083", "Cu 0.000 2.913 2.083", "Cu -2.522 1.456 -2.083", "Cu 0.000 0.000 -4.170", "Cu 0.000 0.000 4.170", "Cu 3.793 2.190 0.000", "Cu 0.000 4.379 0.000", "Cu 3.793 -2.190 0.000", "Cu -1.264 3.667 -2.086", "Cu -2.544 2.928 2.086", "Cu 2.544 -2.928 -2.086", "Cu 1.264 -3.667 2.086"], "at_the_reference": ["In 0.000 0.000 0.000", "Cu 1.301 2.254 0.000", "Cu 2.603 0.000 0.000", "Cu -1.301 -2.254 0.000", "Cu 1.301 -2.254 0.000", "Cu -2.603 0.000 0.000", "Cu -1.301 2.254 0.000", "Cu 1.305 0.754 -2.148", "Cu -1.305 -0.754 2.149", "Cu 1.305 -0.754 2.149", "Cu 0.000 -1.507 -2.148", "Cu 0.000 1.507 2.149", "Cu -1.305 0.754 -2.148", "Cu 2.521 1.455 2.080", "Cu -2.521 -1.455 -2.079", "Cu 0.000 -2.911 2.080", "Cu 2.521 -1.455 -2.079", "Cu -2.521 1.455 2.080", "Cu 0.000 2.911 -2.079", "Cu 3.793 2.190 0.000", "Cu 0.000 -4.379 0.000", "Cu -3.793 2.190 0.000", "Cu 2.546 -2.927 2.083", "Cu 1.262 -3.668 -2.083", "Cu -1.262 3.668 2.083", "Cu -2.546 2.927 -2.083", "Cu 1.265 0.730 4.171", "Cu -1.265 -0.730 -4.171", "Cu 0.000 -1.460 4.171", "Cu 1.265 -0.730 -4.171"]}, "run_times": ["r²SCAN relaxation of the perfect crystal, in the DFT code (1 atoms): 12 s on 8 vCPUs (AMD EPYC).", "r²SCAN relaxation of a fault, with single points of it and of the perfect crystal, in the DFT code (13 atoms): 270 s on 16 vCPUs (AMD EPYC).", "a search of a guest's sites and forms on the learned potential PET-MAD (156 atoms): 64 s on 16 vCPUs (AMD EPYC).", "r²SCAN runs of the wide cell without a guest, in the DFT code, 2 runs (156 atoms): 93 to 492 s each on 16 vCPUs (AMD EPYC, Intel Xeon).", "r²SCAN relaxation and single point of a guest at one site, in the DFT code, 5 runs (156 atoms): 876 to 2,805 s each on 16 vCPUs (AMD EPYC, Intel Xeon).", "PBEsol search for the perfect crystal's volume, in the DFT code (1 atoms): 4 s on 8 vCPUs (AMD EPYC).", "PBEsol single points on r²SCAN's structures, in the DFT code, 3 runs (156 atoms): 473 to 1,315 s each on 16 vCPUs (AMD EPYC, AMD EPYC 9755, AMD EPYC 9R45).", "RPBE search for the perfect crystal's volume, in the DFT code (1 atoms): 6 s on 8 vCPUs (AMD EPYC).", "RPBE single points on r²SCAN's structures, in the DFT code, 3 runs (156 atoms): 609 to 1,095 s each on 16 vCPUs (AMD EPYC 9755, Intel Xeon)."]}